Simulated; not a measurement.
{"property": "energy of a planar fault", "host": "C", "host_structure": "diamond-cubic", "fault": "coherent twin boundary on (1 1 1)", "condition": "−3% of normal strain", "series": ["The coherent twin boundary on (1 1 1) in diamond-cubic C, by normal strain"], "definition": "The energy is the excess over the perfect crystal, for each unit of the fault's area. The strain lies along the normal, with the plane's lattice held. Every functional's energy is at r²SCAN's constant normal stress, and counts the work done against that, which is most of the strain's effect, so their agreement on it says little.", "method": "r²SCAN, with plane waves and PAW, in a periodic cell of 72 atoms with no vacuum, and two boundaries in its 72 Å. The stacking defines the structure, so none was searched for. The atoms and the cell relaxed along the normal, keeping the threefold symmetry. The plane waves faded out smoothly about a cutoff of 390 eV, with Gaussian smearing of 0.01 eV, and energies are taken to zero width. It was relaxed on 11×11×1 k-points, and its energy is on 18×18×1. The DFT code's search for lower electronic states ran on each final structure, and included magnetic ones. HSE06, PBEsol and LDA repeated it as single points on r²SCAN's structures, at 390, 390 and 390 eV. The structures were scaled by 0.998 for PBEsol and 0.992 for LDA, which brings the pure host to that functional's own volume. HSE06 took the coarser mesh, and its energies add r²SCAN's change from that to the finer one. TASK gave band edges alone. There is no spin–orbit coupling, and no vibration or temperature. Neighbours are listed out to 1.88 Å, or to 1.22 times the nearest one's distance if that is more.", "known_errors": "Against measured intrinsic, I2 and single Shockley faults in 20 semiconductors, the median error was 10% (6 mJ/m²) in r²SCAN, 11% in HSE06, 18% in PBEsol and 29% in LDA. r²SCAN missed by a factor of 1.7 to 4.6 in ZnO, where it was low, and in GaN, InN, BeO, ZnS and ZnSe, where it was high. Other stackings' energies weren't checked. Cells half as long again moved 14 faults' energies by 1.2 mJ/m² (0.5%) on average, and at most by 9 (2.5%). The effect of strain or of carriers hasn't been checked against measurements.", "fault_energy_mJ_per_m2": {"r2SCAN": 248, "HSE06": 257, "PBEsol": 222, "LDA": 233}, "agreement": "The methods agree on the sign. They span 35, or 15% of their mean size.", "band_edges": {"about": "These are one-electron levels of the repeated cell, with no exciton. Each shift is from the perfect crystal's edge, aligned by the atoms' potentials midway between faults, and a narrowing over the gap means that the bands overlap. r²SCAN looked for the edges at the crystal's valleys and along lines of the plane's zone, and the other functionals took its best k-points, which are in the cell's first two reciprocal vectors. A share is a level's within 4 Å of a fault's middle, where 22% of the atoms lie. A level that the fault binds weakly or repels depends on the faults' spacing. A shift away from the gap comes from the repetition, and a lone fault has none. Against 12 measured falls of an exciton's energy at stacking faults, HSE06's narrowing had a median error of 23% (0.03 eV). It was within 15% for six of seven faults in 4H-SiC and 78% too large for the (4,1) fault, and 31 to 52% too small in GaN, ZnO and GaAs. Other boundaries' levels weren't checked. Cells half as long again moved five narrowings by 0.02 eV (14%) on average, and more than doubled 3C-SiC's, which is polar.", "HSE06": {"perfect_gap_eV": 5.276, "narrowing_eV": -0.04, "last_filled_level": {"shift_eV": -0.014, "share_near_a_fault": 0.2, "k_in_the_plane": [0.0, 0.0]}, "first_empty_level": {"shift_eV": 0.026, "share_near_a_fault": 0.1, "k_in_the_plane": [0.375, 0.0]}}, "r2SCAN": {"perfect_gap_eV": 4.318, "narrowing_eV": -0.047, "last_filled_level": {"shift_eV": -0.016, "share_near_a_fault": 0.2, "k_in_the_plane": [0.0, 0.0]}, "first_empty_level": {"shift_eV": 0.031, "share_near_a_fault": 0.1, "k_in_the_plane": [0.375, 0.0]}}, "TASK": {"perfect_gap_eV": 4.274, "narrowing_eV": -0.055, "last_filled_level": {"shift_eV": -0.017, "share_near_a_fault": 0.2, "k_in_the_plane": [0.0, 0.0]}, "first_empty_level": {"shift_eV": 0.038, "share_near_a_fault": 0.1, "k_in_the_plane": [0.365, 0.0]}}, "agreement_on_the_narrowing": "The methods agree on the sign. They span 0.015, or 32% of their mean size."}, "at_the_fault_r2SCAN": {"energy_for_each_cell_of_the_plane_meV": 84.9, "area_of_that_cell_ang2": 5.49, "on_the_coarser_mesh_mJ_per_m2": 248, "expansion_along_the_normal_ang": 0.033, "layers_by_cubic_or_hexagonal_stacking": "ccccccccchccccccccccccccccchcccccccc", "nearest_inequivalent_atoms": [{"element": "C", "height_ang": -5.25, "stacking": "cubic", "neighbours_ang": "1 C at 1.500, 3 C at 1.535", "bader_charge_e": 0.0}, {"element": "C", "height_ang": -4.75, "stacking": "cubic", "neighbours_ang": "1 C at 1.499, 3 C at 1.535", "bader_charge_e": 0.0}, {"element": "C", "height_ang": -3.25, "stacking": "cubic", "neighbours_ang": "1 C at 1.499, 3 C at 1.535", "bader_charge_e": 0.0}, {"element": "C", "height_ang": -2.76, "stacking": "cubic", "neighbours_ang": "1 C at 1.498, 3 C at 1.535", "bader_charge_e": 0.0}, {"element": "C", "height_ang": -1.26, "stacking": "cubic", "neighbours_ang": "1 C at 1.498, 3 C at 1.537", "bader_charge_e": 0.01}, {"element": "C", "height_ang": -0.76, "stacking": "hexagonal", "neighbours_ang": "1 C at 1.524, 3 C at 1.537", "bader_charge_e": -0.01}]}, "perfect_crystal_r2SCAN": {"space_group": "Fd-3m (227)", "unstrained_cell_to_which_the_indices_refer": {"a_ang": 3.56, "b_ang": 3.56, "c_ang": 3.56, "alpha": 90.0, "beta": 90.0, "gamma": 90.0}, "bulk_modulus_at_fixed_shape_and_sites_GPa": 452, "unstrained_gap_eV": 4.36, "stress_xx_yy_zz_GPa_tension_positive": [-2.1, -2.1, -40.8], "atoms": [{"element": "C", "neighbours_ang": "1 C at 1.500, 3 C at 1.535", "bader_charge_e": 0.0}]}, "structure_r2SCAN": {"space_group": "P6_3/mmc (194)", "cell_ang": [[2.517, 0.0, 0.0], [1.259, 2.18, 0.0], [0.0, 0.0, 71.836]], "atoms_ang": ["C 0.000 0.000 -0.032", "C 0.000 0.000 1.467", "C 2.517 1.453 1.961", "C 2.517 1.453 3.461", "C 1.259 0.727 3.955", "C 1.259 0.727 5.455", "C 0.000 0.000 5.949", "C 0.000 0.000 7.448", "C 2.517 1.453 7.942", "C 2.517 1.453 9.442", "C 1.259 0.727 9.936", "C 1.259 0.727 11.435", "C 0.000 0.000 11.929", "C 0.000 0.000 13.429", "C 2.517 1.453 13.923", "C 2.517 1.453 15.422", "C 1.259 0.727 15.917", "C 1.259 0.727 17.415", "C 0.000 0.000 17.914", "C 0.000 0.000 19.439", "C 1.259 0.727 19.938", "C 1.259 0.727 21.436", "C 2.517 1.453 21.931", "C 2.517 1.453 23.430", "C 0.000 0.000 23.924", "C 0.000 0.000 25.424", "C 1.259 0.727 25.918", "C 1.259 0.727 27.417", "C 2.517 1.453 27.911", "C 2.517 1.453 29.411", "C 0.000 0.000 29.905", "C 0.000 0.000 31.404", "C 1.259 0.727 31.898", "C 1.259 0.727 33.398", "C 2.517 1.453 33.892", "C 2.517 1.453 35.392", "C 0.000 0.000 35.886", "C 0.000 0.000 37.385", "C 1.259 0.727 37.879", "C 1.259 0.727 39.379", "C 2.517 1.453 39.873", "C 2.517 1.453 41.372", "C 0.000 0.000 41.866", "C 0.000 0.000 43.366", "C 1.259 0.727 43.860", "C 1.259 0.727 45.360", "C 2.517 1.453 45.854", "C 2.517 1.453 47.353", "C 0.000 0.000 47.847", "C 0.000 0.000 49.347", "C 1.259 0.727 49.841", "C 1.259 0.727 51.340", "C 2.517 1.453 51.835", "C 2.517 1.453 53.333", "C 0.000 0.000 53.832", "C 0.000 0.000 55.357", "C 2.517 1.453 55.856", "C 2.517 1.453 57.354", "C 1.259 0.727 57.848", "C 1.259 0.727 59.348", "C 0.000 0.000 59.842", "C 0.000 0.000 61.342", "C 2.517 1.453 61.836", "C 2.517 1.453 63.335", "C 1.259 0.727 63.829", "C 1.259 0.727 65.329", "C 0.000 0.000 65.823", "C 0.000 0.000 67.322", "C 2.517 1.453 67.816", "C 2.517 1.453 69.316", "C 1.259 0.727 69.810", "C 1.259 0.727 71.310"]}, "run_times": ["r²SCAN relaxation of the perfect crystal, in the DFT code (2 atoms): 6 s on 8 vCPUs (AMD EPYC).", "r²SCAN relaxation of a fault, with single points of it and of the perfect crystal, in the DFT code (72 atoms): 433 s on 16 vCPUs (Intel Xeon).", "HSE06 single points on r²SCAN's structures, in the DFT code (72 atoms): 458 s on 32 vCPUs (Intel Xeon).", "PBEsol search for the perfect crystal's volume, in the DFT code (2 atoms): 3 s on 8 vCPUs (AMD EPYC).", "PBEsol single points on r²SCAN's structures, in the DFT code, 2 runs (72 atoms): 21 to 24 s each on 16 vCPUs (AMD EPYC).", "LDA search for the perfect crystal's volume, in the DFT code (2 atoms): 3 s on 8 vCPUs (AMD EPYC).", "LDA single points on r²SCAN's structures, in the DFT code, 2 runs (72 atoms): 18 to 20 s each on 16 vCPUs (AMD EPYC).", "TASK single points on r²SCAN's structures, in the DFT code, 2 runs (72 atoms): 44 to 174 s each on 16 vCPUs (AMD EPYC, Intel Xeon)."]}